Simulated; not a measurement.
{"formula": "CrPdPt4", "space_group": "Pmmm", "property": "electric field gradients and quadrupole couplings", "method": {"name": "r²SCAN", "program": "our DFT code", "known_error": "These runs use our DFT code's usual PAW data, as the ground state did."}, "notes": ["The gradients are for atoms at rest. Vzz is the tensor's principal value of largest size. A coupling is the size of eQVzz/h, for the isotope's tabulated quadrupole moment Q (Stone, IAEA, INDC(NDS)-0833, 2021). A site's number counts its element's sites in the structure's order.", "Spin–orbit coupling is left out, which can move the gradients at and beside Pt. In our tests it moved some heavy elements' by next to nothing, and Bi's in Bi₂Se₃ by over half.", "The gradients are those of the magnetic state, whose order, uneven filling of the orbitals or slight distortion can give a site a gradient or an asymmetry that the structure's symmetry forbids. Where it makes a site's atoms differ, the largest is given. An NQR line leaves out the hyperfine field of that order, which would split it.", "The remaining notes are on the crystal's structure and ground state.", "r²SCAN puts the magnetic metals Cr, Fe and Co too low in energy beside many of their compounds, so one that has been made can seem unstable, most of all where that element is among its competing phases.", "r²SCAN can give a metal moments that are too large, or that the real one lacks, and can choose the wrong order."], "caution": "Some of these results are doubtful; see the notes after them.", "structure": {"cell": {"a": 2.753, "b": 3.91, "c": 8.311}, "sites": [["Cr", "1a", 0, 0, 0], ["Pd", "1h", 0.5, 0.5, 0.5], ["Pt", "2q", 0, 0, 0.3298], ["Pt", "2t", 0.5, 0.5, 0.1607]], "relaxed_in": "r²SCAN", "starting_structure": "a calculated one from the Alexandria database"}, "values": {"sites": {"Cr": {"Vzz_1e21_V_per_m2": -0.64, "asymmetry": 0.53, "isotope": "53Cr", "quadrupole_coupling_size_MHz": 2.33, "highest_NQR_line_MHz": 1.22}, "Pd": {"Vzz_1e21_V_per_m2": -2.03, "asymmetry": 0.75, "isotope": "105Pd", "quadrupole_coupling_size_MHz": 32.4, "highest_NQR_line_MHz": 8.92}, "Pt1": {"Vzz_1e21_V_per_m2": 1.77, "asymmetry": 0.69, "Vzz_axis": "along c (along its bonds to Cr and Pt)"}, "Pt2": {"Vzz_1e21_V_per_m2": -3.49, "asymmetry": 0.76, "Vzz_axis": "along c (along its bonds to Pd and Pt)"}}}, "ground_state": {"method": "r²SCAN", "program": "our DFT code", "energy_above_hull_meV_per_atom": 46, "magnetic_order": "antiferromagnetic"}, "notes_on_the_results": {"notes": ["At Pt1, a coarser mesh of k-points changes the gradient by 17%.", "At Pt2, a coarser mesh of k-points changes the gradient by 9%.", "By Löwdin's projections in our DFT code, Pt1's d orbitals hold 8.99 electrons, and dxy + dx²−y² − (dxz + dyz)/2 − dz² is −0.03, with z along the axis of Vzz; Pt2's d orbitals hold 8.94 electrons, and dxy + dx²−y² − (dxz + dyz)/2 − dz² is −0.01, with z along the axis of Vzz. These counts move charge from anions to cations, so they compare only between sites with like neighbours, and to about 0.03 electron. A positive imbalance makes Vzz more positive, but uneven p orbitals, which aren't counted, often outweigh it.", "The gradient at Pd, Pt1 and Pt2 is what is left of large parts that cancel. In our repeats of gradients over 0.3 × 10²¹ V/m² that passed our other checks, our DFT code's and VASP's sizes differed by over a quarter at 3 of 36 sites of Pd.", "At Cr and Pd, a coarser mesh of k-points may change the gradient by up to a quarter, or by 0.04 × 10²¹ V/m² where it is small.", "We haven't compared a gradient at Pt1 and Pt2 with measurement, so the known error doesn't cover it."]}, "run_times": {"this_property": ["Our DFT code, r²SCAN single point with electric field gradients (12 atoms, 1,080 k-points, spin-polarised): 2.0 min on 16 vCPUs (Intel Xeon).", "Our DFT code, r²SCAN single point with electric field gradients on a coarser k-mesh as a check (12 atoms, 504 k-points, spin-polarised): 63 s on 16 vCPUs (Intel Xeon).", "Our DFT code, r²SCAN single point (12 atoms, 504 k-points, spin-polarised): 59 s on 16 vCPUs (AMD EPYC).", "Together these used 65 vCPU-minutes."]}}